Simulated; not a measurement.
{"formula": "SrBiO3", "space_group": "P2_1/c", "property": "point defect", "of": {"defect": "N on O's site", "site": ["O", "4e", 0.2345, 0.6932, 0.4476]}, "method": {"name": "HSE06 supercell at one k-point, with the atoms held where r²SCAN left them after a search in PBEsol, and corrected for its size", "program": "VASP 6.6.1, with our DFT code for the band gap and the permittivities, and pydefect 0.10.1 for the correction", "known_error": "Only two deep acceptors' levels were checked, which were 0.06 and 0.13 eV deeper than measured."}, "notes": ["Charges from +1 to −1 were calculated, in a supercell of 80 atoms whose images lie 11.9 Å apart. There, at one mean-value k-point, away from Γ, VASP relaxed nine defect structures with PBEsol, and then, with r²SCAN, the best at each charge that the defect held. A relaxation stops, often at its first step in the second functional, once it is predicted to gain under 4 meV more in the first or 8 meV in the second, and that gain is counted. One that runs out of steps may have up to 50 meV left. The size correction (after Kumagai and Oba) uses a static permittivity of 26 to 37 by axis. Of three sites it is on the one that is lowest at a charge of −1, by 0.05 and 0.07 eV in PBEsol. Its other charges were started only there, and on another site its levels may differ.", "Only the nearest neighbours are listed, so longer bonds may be left out.", "The remaining notes are on the crystal's structure and ground state.", "With spin–orbit coupling a gap in r²SCAN is usually too narrow, so it needn't be nearer the real one than the gap without."], "caution": "Some of these results are doubtful; see the notes after them.", "structure": {"cell": {"a": 5.947, "b": 6.128, "c": 10.363, "beta": 124.94}, "sites": [["Sr", "4e", 0.2366, 0.0502, 0.7507], ["Bi", "2a", 0, 0, 0], ["Bi", "2d", 0.5, 0, 0.5], ["O", "4e", 0.1298, 0.2154, 0.4413], ["O", "4e", 0.2345, 0.6932, 0.4476], ["O", "4e", 0.3419, 0.0417, 0.2376]], "relaxed_in": "r²SCAN", "starting_structure": "a measured one from the Crystallography Open Database"}, "values": {"host_band_gap_eV": 1.19, "stable_charges": null, "transition_levels": [{"charges": "+1/-1", "above_valence_band_eV": null, "below_conduction_band_eV": null}]}, "ground_state": {"method": "r²SCAN", "program": "our DFT code", "energy_above_hull_meV_per_atom": 0, "magnetic_order": "none"}, "notes_on_the_results": {"notes": ["VASP then ran HSE06 on two of the defect's structures and on the perfect cell, with the atoms held. Those are the states that were stable in r²SCAN or might become so, and the hybrid hasn't tested any other charge. The valence-band top is the perfect cell's highest level, moved by r²SCAN's step from its k-point to the true top, and the gap of 1.2 eV is HSE06's by our DFT code. These values leave out spin–orbit coupling, which narrows the ground state's gap by 0.10 eV.", "As the Fermi level rises through the gap, the defect's charge seems to go from +1 to −1. (+1/−1) isn't settled: at a charge of 0, its hole might trap itself in so polar a crystal, and no distortion that would trap it was calculated. Whatever that state's energy, the charges +1 and −1 cross 0.53 eV above the valence-band top and 0.66 eV below the conduction-band bottom, so the acceptor level is at least that deep. The charge of +1 may not be stable at all, since the state at a charge of 0 may lie lower.", "Counting from the valence-band top, the study from r²SCAN's energies, in the same gap, has (+1/−1) unsettled at 0.65 eV.", "At a charge of −1, it has 2 Bi at 2.11 to 2.20 Å and 1 Sr at 2.54 Å, where O had 2 Bi at 2.12 to 2.31 Å and 1 Sr at 2.53 Å. At a charge of +1, it has 2 Bi at 2.14 to 2.20 Å and 1 Sr at 2.56 Å, where O had 2 Bi at 2.12 to 2.31 Å and 1 Sr at 2.53 Å.", "Not every starting structure settled in the search for a distortion that traps an electron at a charge of +1, so a lower state at a charge of 0 may have been missed.", "The remaining notes are on the crystal's structure and ground state.", "Learned potentials relaxed some other structures of this formula and put them higher, and DFT didn't calculate them, so one may still be lower.", "At its size, the gap in r²SCAN is typically 20 to 40% too narrow, by our tests, and can be under half the real one."]}, "run_times": {"this_property": ["Our DFT code, r²SCAN single point (20 atoms, 126 k-points): 7 s on 16 vCPUs (AMD EPYC).", "Our DFT code, HSE06 single point with band energies (20 atoms, 60 k-points, bands at 6 k-points): 3.0 min on 16 vCPUs (AMD EPYC).", "Our DFT code, r²SCAN single point with band energies (20 atoms, 75 k-points, bands at 4 k-points): 14 s on 4 vCPUs (AMD EPYC).", "Our DFT code, r²SCAN DFPT Γ-point phonons, permittivity and Born charges with their ground state (20 atoms, 72 k-points, further k-points of its own for the field's response): 92 s on 16 vCPUs (AMD EPYC).", "pydefect, finite-size charge corrections, 10 runs: 2 to 3 s each on 4 vCPUs (AMD EPYC), summing to 27 s.", "Its runs, timed or not, include those on the perfect crystal, and the semilocal search for the defect's structures."]}}